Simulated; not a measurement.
{"formula": "RbSmS2", "space_group": "R-3m", "property": "Seebeck coefficient against doping and temperature", "of": {"carriers": "holes"}, "method": {"name": "Boltzmann equation at a constant relaxation time, on r²SCAN's bands with spin–orbit coupling and without rVV10", "program": "VASP 6.6.1 and BoltzTraP2 26.3.1", "known_error": "In our only tests with gaps over 1 eV in r²SCAN, on three oxides and TiCoSb, whose gaps reach 2.2 eV, it fell short of all 14 measured coefficients, typically by a third."}, "notes": ["The bands are VASP's, with its own PAW files, since our DFT code can't give spin–orbit coupling with the PAW files that we made to hold 4f in the core. So their gap without the coupling can differ from the ground state's.", "BoltzTraP2 interpolated the bands from 249 k-points that symmetry leaves distinct, and misses further points near the edges by about 1 meV.", "Each mass is that of one parabolic band with as many holes and the same conductivity or Seebeck coefficient.", "The values without an axis are for grains of all orientations side by side.", "While one sign of carrier conducts, the coefficient depends on how the relaxation time changes with energy, and not on its length. The second set of values has scattering in proportion to the density of states, which in doped crystals missed measurements by more, nearly always falling short, and sometimes had the wrong sign.", "Doping only moves the Fermi level in the static crystal's bands, which is crude at 10²¹ per cm³. Phonon drag and polarons are left out, and whether the crystal can be so doped or so heated isn't calculated.", "The remaining notes are on the crystal's structure and ground state.", "Sm is calculated as trivalent, with its 4f electrons held in the core, so their moment and levels are left out. Its PAW file is pslibrary's, regenerated with an added f projector that was set by agreement with VASP.", "Sm's empty 4f level may really lie below the conduction band, and narrow the gap.", "The gap in r²SCAN+rVV10 is usually too narrow, unless a real 4f level lies inside it."], "caution": "Some of these results are doubtful; see the notes after them.", "structure": {"cell": {"a": 4.132, "c": 22.868}, "sites": [["Rb", "3a", 0, 0, 0], ["Sm", "3b", 0, 0, 0.5], ["S", "6c", 0, 0, 0.2326]], "relaxed_in": "r²SCAN+rVV10", "starting_structure": "a measured one from the Crystallography Open Database"}, "values": {"net_doping_per_cm3": [1e+18, 1e+19, 1e+20, 1e+21], "seebeck_coefficient_microvolt_per_K": {"300 K": [507, 314, 157, 54], "600 K": [646, 449, 263, 124], "900 K": [737, 539, 346, 184]}, "seebeck_coefficient_with_scattering_by_density_of_states_microvolt_per_K": {"300 K": [413, 222, 71, -11], "600 K": [537, 340, 157, 24], "900 K": [617, 419, 227, 69]}, "seebeck_coefficient_by_axis_microvolt_per_K": {"a": {"300 K": [508, 316, 159, 50], "600 K": [645, 448, 261, 118], "900 K": [733, 535, 342, 179]}, "c": {"300 K": [493, 299, 136, 113], "600 K": [664, 468, 289, 187], "900 K": [778, 580, 389, 224]}}, "conductivity_over_relaxation_time_1e18_per_ohm_m_s": {"300 K": [0.03, 0.29, 2.5, 17], "600 K": [0.021, 0.21, 2.0, 14], "900 K": [0.016, 0.16, 1.5, 12]}, "conductivity_over_relaxation_time_by_axis_1e18_per_ohm_m_s": {"a": {"300 K": [0.041, 0.4, 3.5, 23], "600 K": [0.029, 0.29, 2.7, 20], "900 K": [0.021, 0.21, 2.1, 17]}, "c": {"300 K": [0.007, 0.068, 0.55, 3.2], "600 K": [0.0047, 0.047, 0.44, 3.8], "900 K": [0.0041, 0.041, 0.41, 3.9]}}, "fermi_level_below_the_valence_band_top_eV": {"300 K": [-0.08, -0.02, 0.06, 0.2], "600 K": [-0.25, -0.13, 0.0, 0.17], "900 K": [-0.45, -0.27, -0.09, 0.12]}, "conductivity_mass_in_electron_masses": {"300 K": [0.95, 0.98, 1.1, 1.7], "600 K": [1.3, 1.3, 1.4, 2.0], "900 K": [1.8, 1.8, 1.9, 2.3]}, "seebeck_mass_in_electron_masses": {"300 K": [1.1, 1.1, 1.4, 1.8], "600 K": [1.6, 1.6, 1.8, 2.4], "900 K": [2.2, 2.2, 2.3, 2.8]}, "highest_power_factor_over_relaxation_time_1e10_W_per_m_K2_s": {"300 K": 7.2, "600 K": 22, "900 K": 42}, "doping_at_that_power_factor_per_cm3": {"300 K": 3e+20, "600 K": 1e+21, "900 K": 1e+21}, "seebeck_coefficient_at_that_power_factor_microvolt_per_K": {"300 K": 108, "600 K": 124, "900 K": 184}, "gap_of_these_bands_eV": 2.54}, "ground_state": {"method": "r²SCAN+rVV10", "program": "our DFT code", "energy_above_hull_meV_per_atom": 0, "magnetic_order_without_4f_moments": "none"}, "notes_on_the_results": {"notes": ["The bands have a gap of 2.54 eV, against a gap of 2.59 eV without spin–orbit coupling. The 4f electrons of Sm are held in the core. That leaves out their moments, which would scatter the carriers, and their levels, which may lie in the gap and trap them.", "Within 0.3 eV of their top, the valence bands have maxima at Γ (one valley) and at Γ (one valley, 0.09 eV lower).", "The highest power factor is sought among the dopings of 10¹⁷ to 10²¹ per cm³ that give the coefficient the carriers' own sign, and leave the Fermi level within 0.5 eV of the gap. At 600 and 900 K it is still rising at one of those limits."]}, "run_times": {"this_property": ["VASP, r²SCAN single point, 2 runs (4 atoms): 20 s (49 k-points, light settings) and 39 s (196 k-points) on 4 vCPUs (AMD EPYC).", "VASP, r²SCAN single point with band energies (4 atoms, 100 k-points, bands at 77 k-points): 90 s on 4 vCPUs (Intel Xeon).", "VASP, r²SCAN+SOC single point with band energies, 3 runs (4 atoms, 100 k-points): from 7.9 min (bands at 48 k-points) to 22 min (bands at 143 k-points) on 4 vCPUs, summing to 42 min.", "BoltzTraP2, band interpolation and Boltzmann transport (4 atoms, 4 bands, 249 irreducible k-points): 5 s on 4 vCPUs (Intel Xeon).", "BoltzTraP2, band interpolation and search for valleys (4 atoms, 4 bands, 249 irreducible k-points): 5 s on 4 vCPUs (AMD EPYC).", "Together these used 3.0 vCPU-hours."]}}